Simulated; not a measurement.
{"formula": "Mn3Ni4Al", "space_group": "I4/mmm", "property": "magnetocrystalline anisotropy and orbital moments", "method": {"name": "r²SCAN with spin–orbit coupling, in the projected form, by second variation, summed by tetrahedra", "program": "dft", "known_error": "On 20 ferromagnetic metals in our tests, given their measured structures and orders, it had the measured easy direction for 16 and the anisotropy constant within a factor of two for 10, but another order can reverse its sign. r²SCAN has no unique form for spins that can tilt. On 60 random magnets with small cells, in the DFT code but with smearing, older PAW data and coarser k-meshes, the spin–orbit part in its multicollinear form, which we trust less, differed from the projected form's by a median of 21%, and had the other sign for 6. In the projected form, second variation came within 10% of self-consistent runs for 56 of the 58 of those that had both."}, "notes": ["These values belong to the calculated collinear order, which may well not be the real one, and another order would have others.", "The anisotropy is for 0 K, and includes the dipolar energy. We haven't tested the orbital moments against measurements.", "An element's sites are numbered as they come in the structure.", "The remaining notes are on the crystal's structure and ground state.", "r²SCAN can give a metal moments that are too large, or that the real one lacks, and can choose the wrong order.", "r²SCAN's large moments on Mn made several metals' volumes over 5% too large in our tests."], "values": {"anisotropy_constant_MJ_per_m3": -0.36, "anisotropy_energy_meV_per_magnetic_atom": -0.032, "easy_plane_at_right_angles_to": "c", "direction_is_clear_of_the_k_point_error": true, "field_that_turns_it_out_of_the_plane_T": 0.54, "spin_magnetisation_T": 1.69, "orbital_moments_μB": {"spins along c": {"Mn1": 0.015, "Mn2": 0.014, "Ni": 0.045, "Al": -0.002}, "spins along a": {"Mn1": 0.014, "Mn2": 0.013, "Ni": 0.037, "Al": -0.002}}}, "structure": {"cell": {"a": 4.01, "c": 12.147}, "sites": [["Mn", "2a", 0, 0, 0], ["Mn", "4e", 0, 0, 0.2513], ["Ni", "8g", 0, 0.5, 0.124], ["Al", "2b", 0, 0, 0.5]], "relaxed_in": "r²SCAN", "starting_structure": "a calculated one from the Alexandria database"}, "ground_state": {"method": "r²SCAN", "program": "dft", "energy_above_hull_meV_per_atom": 15, "magnetic_order": "ferromagnetic"}, "notes_on_the_results": {"notes": ["Spin–orbit coupling is added to the collinear state by second variation. In r²SCAN the spin moments within atomic spheres are Mn1 3.66, Mn2 3.73, Ni 0.79, Al −0.05 μB. The magnetic atoms are taken to be those of Mn1, Mn2 and Ni.", "The spins lie in the plane at right angles to c. Along c they cost 0.0316 meV per magnetic atom more, so K = −0.363 MJ/m³, to within about 0.022 from the k-points and how they are summed.", "In meV per magnetic atom, the energy along a less that along c is made of −0.0246 from spin–orbit coupling in second variation with smearing, +0.0008 from removing the smearing and −0.0078 from the dipolar fields between the atoms (without a sample's shape). Half the change in each element's spin–orbit energy is Mn −0.0059, Ni −0.0185, Al −0.0001. That splits what two elements cause together equally between them, and would add up to the first part if second order were exact.", "Orbital moments are means over a site's atoms, projected on orthogonalised (Löwdin) atomic orbitals, in second variation, and positive where parallel to the atom's spin.", "As a magnet it has no easy axis, and so no magnetic hardness.", "The dipolar part is summed over the spin density of the run without spin–orbit coupling. It leaves out each atom's field on itself, taking an atom to be all the points that lie nearest to it. With touching spheres as the atoms, it would be −0.0080 meV per magnetic atom, in place of −0.0078.", "In its projected form, r²SCAN sees the spin density only along the direction that is being tested, so a tilt of the spins away from that direction has no exchange field.", "The finest k-mesh has 3,888 points. The directions' energies are summed on it by tetrahedra, which have no smearing but converge more slowly with the k-mesh. The density, the spin and orbital moments and the elements' shares have a Gaussian smearing of 0.1 eV. The PAW data and the cutoff, of 528 eV, are the defaults of the DFT code."]}, "run_times": {"this_property": ["r²SCAN single point (8 atoms, 486 k-points, spin-polarised): 21 s on 4 vCPUs (Intel Xeon).", "NumPy and SciPy, dipolar sum over the spin density: 4 s on 4 vCPUs (Intel Xeon).", "r²SCAN single point with force-theorem magnetic anisotropy, continued from the converged state (8 atoms, 486 k-points, 3,888-point k-mesh for the non-self-consistent bands, spin-polarised): 2.9 min on 4 vCPUs (Intel Xeon).", "Together these used 13 vCPU-minutes."]}}